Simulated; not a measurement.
{"formula": "MgMnSc4S8", "space_group": "R3m", "property": "electric field gradients and quadrupole couplings", "method": {"name": "r²SCAN", "program": "dft", "known_error": "In our tests on 74 crystals, none a known magnet or with a U, 83 quadrupole couplings lay typically 10% from the measured ones, but small ones can be far off, and in four salts with nearly degenerate d orbitals Fe's Mössbauer splittings were mostly 1.6 to 3 times too large."}, "notes": ["The gradients are for atoms at rest. Vzz is the tensor's principal value of largest size. A coupling is the size of eQVzz/h, for the isotope's tabulated quadrupole moment Q (Stone, IAEA, INDC(NDS)-0833, 2021). A site's number counts its element's sites in the structure's order.", "The gradients are those of the magnetic state, whose order, uneven filling of the orbitals or slight distortion can give a site a gradient or an asymmetry that the structure's symmetry forbids. Where it makes a site's atoms differ, the largest is given. An NQR line leaves out the hyperfine field of that order, which would split it.", "The remaining notes are on the crystal's structure and ground state.", "r²SCAN can choose the wrong magnetic order, or give one to a crystal that really has none."], "caution": "The crystal's structure or ground state is in some doubt; see the notes after the results.", "structure": {"cell": {"a": 7.564, "c": 18.379}, "sites": [["Mg", "3a", 0, 0, 0], ["Mn", "3a", 0, 0, 0.3745], ["Sc", "3a", 0, 0, 0.7572], ["Sc", "9b", 0.1634, 0.8366, 0.2125], ["S", "3a", 0, 0, 0.1345], ["S", "3a", 0, 0, 0.6219], ["S", "9b", 0.1552, 0.8448, 0.4637], ["S", "9b", 0.1767, 0.8233, 0.9579]], "relaxed_in": "r²SCAN", "starting_structure": "a calculated one from the Alexandria database"}, "values": {"sites": {"Mg": {"Vzz_1e21_V_per_m2": 0.31, "asymmetry": 0.0, "isotope": "25Mg", "quadrupole_coupling_size_MHz": 1.48, "highest_NQR_line_MHz": 0.445}, "Mn": {"Vzz_1e21_V_per_m2": -0.067, "asymmetry": 0.0, "isotope": "55Mn", "quadrupole_coupling_size_MHz": 0.535, "highest_NQR_line_MHz": 0.161}, "Sc1": {"Vzz_1e21_V_per_m2": 0.88, "asymmetry": 0.0, "Vzz_axis": "along c (towards a neighbouring S)", "isotope": "45Sc", "quadrupole_coupling_size_MHz": 4.68, "highest_NQR_line_MHz": 1.0}, "Sc2": {"Vzz_1e21_V_per_m2": 0.7, "asymmetry": 0.06, "Vzz_axis": "towards a neighbouring S", "isotope": "45Sc", "quadrupole_coupling_size_MHz": 3.73, "highest_NQR_line_MHz": 0.799}, "S1": {"Vzz_1e21_V_per_m2": 1.67, "asymmetry": 0.0, "isotope": "33S", "quadrupole_coupling_size_MHz": 2.8, "highest_NQR_line_MHz": 1.4}, "S2": {"Vzz_1e21_V_per_m2": 1.11, "asymmetry": 0.0, "isotope": "33S", "quadrupole_coupling_size_MHz": 1.87, "highest_NQR_line_MHz": 0.935}, "S3": {"Vzz_1e21_V_per_m2": 0.9, "asymmetry": 0.58, "isotope": "33S", "quadrupole_coupling_size_MHz": 1.5, "highest_NQR_line_MHz": 0.792}, "S4": {"Vzz_1e21_V_per_m2": 1.77, "asymmetry": 0.43, "isotope": "33S", "quadrupole_coupling_size_MHz": 2.97, "highest_NQR_line_MHz": 1.53}}}, "ground_state": {"method": "r²SCAN", "program": "dft", "energy_above_hull_meV_per_atom": 72, "magnetic_order": "antiferromagnetic"}, "notes_on_the_results": {"notes": ["The remaining notes are on the crystal's structure and ground state.", "Without a U, the gap in r²SCAN of a compound with moments on an open d shell can be several times too narrow."]}, "run_times": {"this_property": ["r²SCAN single point with electric field gradients (28 atoms, 64 k-points, spin-polarised): 22 s on 16 vCPUs (AMD EPYC)."]}}